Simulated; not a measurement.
{"formula": "Ca8RhAu2", "space_group": "C2/m", "property": "orbital make-up of the electronic states", "method": {"name": "r²SCAN, with Löwdin's projections of the states", "program": "our DFT code", "known_error": "In our tests on 61 crystals, our DFT code and VASP agreed within 0.05 eV on a centre and 1 point on a share nine times in ten, but another choice of orbitals often changes a share by 10 to 60% of itself, and typically moves a centre by 0.1 eV, or by 0.3 for an early metal's d and 0.7 for a metal's p."}, "notes": ["Our DFT code projects the states on free atoms' orbitals, made orthogonal by Löwdin's method, and our own script averages over energy, so counts and shares are approximate.", "A shell's centre is the mean energy of the middle 80% of its filled states, over all its element's atoms, and its marks are the means around their 10% and 90% points. Its count includes its share of the bonds, so a formally empty shell has one too.", "Energies are from the Fermi level, and states are counted down to −12 eV. A shell may have gaps between its marks, so its centre is a mean and needn't be a level. Weight in a distant band can pull a mark far out, and the centre too.", "Densities of states are of both spins, and are converged to about 5%, except beside narrow peaks and in dips. Those at the Fermi level are averaged over about 0.1 eV, so beside a steep edge they take in its tail.", "The rest of the states lies in shells that aren't named, such as most elements' outer s, or in no orbital, as between the atoms. Most metals' empty p shells aren't projected on, so their neighbours' counts and shares take in part of that weight.", "The empty d shell of Ca is projected on for the shares, and not for the counts.", "The d shell of Ca is wide enough to take in part of the neighbours' states, so its weight at the Fermi level can be too high.", "These states are calculated without spin–orbit coupling, which would split Au 5d."], "structure": {"cell": {"a": 18.635, "b": 5.056, "c": 7.177, "beta": 106.82}, "sites": [["Ca", "4i", 0.0903, 0, 0.4251], ["Ca", "4i", 0.162, 0, 0.9622], ["Ca", "4i", 0.2906, 0, 0.6841], ["Ca", "4i", 0.4669, 0, 0.1905], ["Rh", "2a", 0, 0, 0], ["Au", "4i", 0.3146, 0, 0.2904]], "relaxed_in": "r²SCAN", "starting_structure": "a calculated one from the Alexandria database"}, "values": {"filled_shells": {"Rh 4d": {"electrons_per_atom": 9.1, "centre_eV": -1.8, "lower_mark_eV": -2.1, "upper_mark_eV": -1.4}, "Au 5d": {"electrons_per_atom": 9.8, "centre_eV": -4.74, "lower_mark_eV": -4.9, "upper_mark_eV": -4.6}}, "states_at_the_fermi_level_per_eV_per_atom": 0.89, "mean_states_per_eV_per_atom_in_ranges_from_the_fermi_level": {"−1.5 to 0 eV": 0.51, "−0.3 to 0 eV": 0.66, "0 to 0.3 eV": 1.01, "0 to 1.5 eV": 0.76}, "shares_at_the_fermi_level_percent": {"Ca 3d": 60, "Rh 4d": 2, "Au 5d": 1, "the rest": 37}, "states_at_the_fermi_level_per_eV_per_atom_of_its_element": {"Ca 3d": 0.73, "Rh 4d": 0.23, "Au 5d": 0.054}}, "ground_state": {"method": "r²SCAN", "program": "our DFT code", "energy_above_hull_meV_per_atom": 73, "magnetic_order": "none"}, "notes_on_the_results": {"notes": ["Within 1.5 eV of the Fermi level the density of states, per eV and atom and averaged over about 0.1 eV, is highest (1.12) at +0.30 eV. It stays above half of that from −0.23 to +0.62 eV. Within 1.5 eV of the Fermi level it is lowest (0.36) at −0.80 eV."]}, "run_times": {"this_property": ["Our DFT code, r²SCAN single point with density of states, 2 runs (11 atoms, 245 k-points, 1,960-point k-mesh for the density of states): 53 s to 3.8 min each on 16 vCPUs.", "Of these, the runs added for the analysis of the shells (methods run: r²SCAN) used 60 vCPU-minutes.", "Of these, the runs added for the analysis of the Fermi level (methods run: r²SCAN) used 14 vCPU-minutes.", "A calculation may also rest on runs that weren't added for it."]}}